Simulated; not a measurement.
{"formula": "Ag2Sb3S6", "space_group": "C2/m", "property": "optical response and colour of a metal", "method": {"name": "r²SCAN", "program": "dft", "known_error": "In our tests on 21 metals, its reflectance near 633 nm missed the measured one by 4 percentage points in the median, but by 19 to 28 in copper, TiN and AuAl₂, and in an earlier test by 38 in VN."}, "notes": ["The spectrum is that of independent particles, without local fields or spin–orbit coupling. The free electrons' damping isn't calculated, but taken as 0.1 eV. The transitions between bands are smeared by 0.1 eV, and their lifetimes, which would smooth peaks and dips, are left out.", "A reflectance is a flat surface's at normal incidence, and the colour is that of its mirror reflection in daylight. They and ε are means over polarisations. The film is free-standing and has that mean ε, and the sunlight is AM1.5G. The sphere is far smaller than the wavelength, and a value for a range is a mean over photon energy.", "The lowest plasmon is taken as the first energy at which ε₁ rises through zero with an ε₂ under 2, or under 5 if that zero is sharp. The strongest peak of energy loss can lie far higher."], "structure": {"cell": {"a": 6.756, "b": 11.641, "c": 6.748, "beta": 110.88}, "sites": [["Ag", "4g", 0, 0.1657, 0], ["Sb", "2c", 0, 0, 0.5], ["Sb", "4h", 0, 0.3325, 0.5], ["S", "4i", 0.2342, 0, 0.2455], ["S", "8j", 0.2497, 0.1718, 0.7449]], "relaxed_in": "r²SCAN", "starting_structure": "a calculated one from the Alexandria database"}, "values": {"unscreened_plasma_energy_of_free_electrons_eV": 2.77, "least_unscreened_plasma_energy_over_polarisations_eV": 2.45, "polarisation_of_plasmon_and_onset": "in the direction in which the crystal conducts best", "lowest_plasmon_eV": 0.83, "interband_onset_eV": null, "width_of_clear_window_above_plasmon_eV": 0.0, "reflectance_percent": {"450 nm": 46, "550 nm": 43, "633 nm": 39, "650 nm": 38}, "permittivity_at_633_nm": {"ε1": 16, "ε2": 7.8}, "interband_ε2": {"0.5 eV": 13, "0.75 eV": 3.1, "1 eV": 1.6, "1.25 eV": 2.3, "1.5 eV": 6.5, "2 eV": 8.5, "3 eV": 20, "5 eV": 7.4}, "colour_CIELAB": {"L*": 71, "a*": -1, "b*": -4, "C*": 4}, "sunlight_absorbed_by_an_opaque_piece_percent": 60, "daylight_through_a_10_nm_film_percent": 31, "width_of_hyperbolic_range_eV": 0.02, "absorption_of_a_small_sphere_in_water_um2_per_um3": {"400 to 700 nm": 6.7, "700 to 1350 nm": 3.0}, "mean_interband_ε2_from_800_to_2500_nm": 3.8}, "ground_state": {"method": "r²SCAN", "program": "dft", "energy_above_hull_meV_per_atom": 63, "magnetic_order": "none"}, "notes_on_the_results": {"notes": ["The free electrons' plasma energy is 2.77 eV (3.1 at 9° from a, 2.8 along b and 2.4 nearly perpendicular to the ab plane). The plasmon is given for light polarised in the direction in which the crystal conducts best. With the transitions between bands, the lowest plasmon lies at 0.83 eV, where that polarisation's ε₁ rises through zero and ε₂, with the free electrons' part, is 2.8. With such a loss a zero counts only if its width is under a fifth of its energy, and this one's width is 0.12 eV, which depends on the assumed damping.", "Up to 8 eV, the mean ε₂ of the transitions between bands has a local peak of 21 at 3.2 eV. For light polarised in the direction in which the crystal conducts best, the ε₂ of the transitions between bands is already over 1 at 0.3 eV, the lowest energy that is looked at, so no onset is given. It is over 1 at the plasmon, so no clear window, in which it would stay under 1, opens there.", "At 633 nm, depending on the polarisation, the reflectance runs from 35 to 42%, a contrast of 8 points by the unrounded values.", "Between 0.5 and 5 eV, a small sphere of it in water absorbs with its most prominent peak at 0.82 eV, where its cross-section for each volume is 14 μm² per μm³ and ε is −2.3 + 3.3i for the polarisation that absorbs most. By 5 eV that cross-section has risen further, to 72. The sphere's plasmon needs ε₁ near −3.5 and a small ε₂.", "From 3.43 eV to 4.14 eV, ε₁ is negative for one polarisation and positive for another, and that is the widest of several such stretches. But to count as hyperbolic it has to be larger in size than ε₂ in both, and no such range is 0.05 eV wide. Within that stretch it comes nearest at 3.78 eV, where ε is −3.0 + 17i at 7° from a and 3.2 + 18i nearly perpendicular to the ab plane."]}, "run_times": {"this_property": ["r²SCAN single point with independent-particle optics (11 atoms, 256 k-points, 128-point k-mesh for the optics, 130 bands, k·p interpolation between the k-points): 22 s on 16 vCPUs (AMD EPYC)."]}}